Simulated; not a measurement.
{"material": "RhSb on SiGe(110)", "family": "metallic compounds on silicon and germanium", "design": {"semiconductor": "SiGe", "face": "(110)", "contact": "RhSb"}, "name": "RhSb on SiGe(110)", "semiconductor": "SiGe", "semiconductor_face": "(110)", "contact": "RhSb", "contact_structure": "relaxed from COD 9009911", "contact_space_group": "Pnma", "spin": "none, so any magnetic order is left out", "terminating_element": null, "segregated_element": null, "method": "Periodic cells of alternating semiconductor and contact, each with two interfaces and its own orientation of the contact, which takes the strain. The learned potential PET-MAD chose each cell's endings and arrangement. Our DFT code then relaxed all but the semiconductor's middle in r²SCAN (PAW, 480 eV). A barrier joins r²SCAN's Fermi level to the bulk's HSE06 band edges through the electrostatic potential in that middle, with spin–orbit coupling in the valence edge. It and the interface energy are means of the cell's two interfaces. The interface energy is against the bulk semiconductor and the strained contact, whose strain energy is the learned potential's, at the chemical potentials given, which are in the middle of any range that is left free, and against the pure element for any added atoms. That with no reservoir has each cell at the potentials that favour it least, of those that the two crystals allow. A relaxation has settled once its forces are under 0.12 eV/Å and the next step promises under 0.03 eV, or once they are under 0.35 eV/Å and two steps have gained under 0.03 eV.", "check_against_measurements": {"summary": "This method failed its comparison with measurements on such contacts. Against published barriers of 12 compound contacts on Si and Ge, half of them sputtered nitrides and most with one reading, it was 0.30 eV off (root mean square). The difference between two contacts was 0.36 eV off, which is worse than the 0.26 eV of predicting none, and had the right sign in only 7 of 18 pairs that differ by 0.2 eV or more. Three of the nitrides, including the worst miss, had an amorphous layer at the interface, which the calculation lacks, but it fails without them too. SiGe and interface energies are unchecked. So these values are this method's, and aren't known to be a real contact's.", "properties": {}}, "notes": ["every interface is clean and at 0 K; the search lets the outer 3 to 4 Å of each crystal mix, which for a reactive metal can take up most or all of the contact, as that may be only 11 Å thick", "the search is short and can miss the lowest arrangement, and the barriers have no image lowering or band bending", "the k-mesh is shifted to leave out the zone's centre, so states at a band's very edge aren't sampled; a negative barrier means that the Fermi level lies in the band, and its size is rough", "VASP supplied the band edges' small steps from the k-mesh to the true extrema, and the spin–orbit shift", "SiGe is an ordered crystal, which stands for the alloy with equal parts"], "caution": "Some of these results are doubtful; see the notes after them.", "electron_barrier_eV": 0.84, "hole_barrier_eV": 0.19, "hse06_band_gap_eV": 1.03, "interface_energy_J_per_m2": 0.19, "interface_energy_with_no_reservoir_J_per_m2": 0.71, "values_are": "means over the cells", "cells_without_a_result": 0, "barrier_standard_error_eV": 0.14, "barrier_standard_error_is": "from the 0.14 eV by which such a contact's cells usually scatter", "chemical_potentials_against_the_elements_eV": {"Si": 0.01, "Ge": 0.01, "Rh": -0.52, "Sb": -0.52}, "cells": [{"contact_face": "(001)", "contact_strains_percent": [0.1, -6.7], "area_angstrom2": 108.7, "formula": "Ge70Rh63Sb50Si70", "electron_barrier_eV": 0.84, "hole_barrier_eV": 0.19, "interface_energy_J_per_m2": 0.19, "k_mesh": [4, 2, 1], "largest_force_eV_per_angstrom": 0.08, "relaxation_settled": true, "thickest_mixed_layer_angstrom": 1.6, "contact_atoms": 113, "contact_atoms_over_3.6_angstrom_from_the_semiconductors": 74, "structure_from_the_learned_potential": {"lattice_angstrom": [[3.921, 5.545, 0.0], [-11.762, 11.089, 0.0], [-1.055, 5.311, 46.08]], "species": ["Sb", "Sb", "Sb", "Sb", "Sb", "Sb", "Sb", "Sb", "Sb", "Sb", "Rh", "Rh", "Rh", "Rh", "Rh", "Rh", "Rh", "Rh", "Si", "Si", "Ge", "Si", "Rh", "Ge", "Si", "Ge", "Ge", "Rh", "Si", "Rh", "Ge", "Ge", "Ge", "Si", "Ge", "Si", "Ge", "Si", "Si", "Ge", "Si", "Si", "Si", "Si", "Ge", "Ge", "Si", "Ge", "Ge", "Si", "Ge", "Si", "Si", "Si", "Si", "Si", "Ge", "Ge", "Ge", "Ge", "Ge", "Si", "Si", "Si", "Si", "Si", "Ge", "Ge", "Ge", "Ge", "Ge", "Si", "Si", "Si", "Si", "Si", "Ge", "Ge", "Ge", "Ge", "Ge", "Si", "Si", "Si", "Si", "Si", "Ge", "Ge", "Ge", "Ge", "Ge", "Si", "Si", "Si", "Si", "Si", "Ge", "Ge", "Ge", "Ge", "Ge", "Si", "Si", "Si", "Si", "Si", "Ge", "Ge", "Ge", "Ge", "Ge", "Si", "Si", "Si", "Si", "Si", "Ge", "Ge", "Ge", "Ge", "Ge", "Si", "Ge", "Ge", "Ge", "Si", "Ge", "Ge", "Si", "Si", "Si", "Ge", "Si", "Si", "Si", "Ge", "Ge", "Ge", "Si", "Si", "Ge", "Ge", "Si", "Si", "Ge", "Si", "Ge", "Ge", "Ge", "Si", "Si", "Si", "Rh", "Rh", "Rh", "Si", "Ge", "Ge", "Si", "Rh", "Rh", "Ge", "Rh", "Si", "Ge", "Ge", "Si", "Rh", "Rh", "Rh", "Rh", "Rh", "Rh", "Sb", "Sb", "Sb", "Sb", "Sb", "Sb", "Sb", "Sb", "Sb", "Sb", "Rh", "Rh", "Rh", "Rh", "Rh", "Rh", "Rh", "Rh", "Rh", "Rh", "Sb", "Sb", "Sb", "Sb", "Sb", "Sb", "Sb", "Sb", "Sb", "Sb", "Rh", "Rh", "Rh", "Rh", "Rh", "Rh", "Rh", "Rh", "Rh", "Rh", "Sb", "Sb", "Sb", "Sb", "Sb", "Sb", "Sb", "Sb", "Sb", "Sb", "Rh", "Rh", "Rh", "Rh", "Rh", "Rh", "Rh", "Rh", "Rh", "Rh", "Sb", "Sb", "Sb", "Sb", "Sb", "Sb", "Sb", "Sb", "Sb", "Sb", "Rh", "Rh", "Rh", "Rh", "Rh", "Rh", "Rh", "Rh", "Rh", "Rh"], "cartesian_positions_angstrom": [[-6.631, 14.513, -15.9], [-2.101, 4.49, -15.864], [-0.337, 1.181, -15.823], [-5.07, 11.184, -15.756], [-3.306, 7.822, -15.732], [-6.412, 8.529, -14.726], [1.911, 3.988, -14.808], [-8.234, 11.962, -14.699], [0.307, 7.36, -14.433], [-1.624, 10.617, -14.124], [-8.94, 9.514, -13.77], [-0.416, 4.887, -13.776], [-3.831, 12.121, -13.489], [2.582, 6.106, -13.528], [-7.762, 14.257, -13.502], [-6.316, 10.803, -13.402], [-3.127, 4.215, -13.38], [-4.284, 7.537, -13.309], [-2.205, 6.352, -12.898], [-1.236, 2.827, -12.848], [-10.795, 10.962, -12.806], [-5.789, 13.077, -12.531], [-1.716, 8.474, -12.236], [-3.903, 9.849, -12.249], [-6.228, 7.577, -11.905], [-7.617, 9.571, -11.694], [0.715, 4.142, -11.564], [-7.798, 12.314, -11.34], [-8.58, 14.681, -11.367], [0.015, 1.601, -11.266], [-3.598, 3.578, -11.07], [-1.883, 7.037, -10.084], [-5.772, 12.564, -10.01], [-11.238, 10.678, -10.01], [1.848, 7.41, -9.995], [-4.014, 10.878, -9.956], [-9.768, 12.922, -9.919], [-8.753, 10.61, -9.872], [0.128, 5.681, -9.805], [-5.917, 6.647, -9.752], [-3.801, 5.523, -9.698], [-1.914, 8.311, -7.958], [-5.944, 8.233, -7.921], [-5.915, 13.736, -7.864], [-3.959, 9.601, -7.921], [0.044, 4.291, -7.828], [-1.906, 2.874, -7.819], [-7.763, 15.28, -7.82], [-7.918, 9.624, -7.849], [-9.765, 13.99, -7.798], [-3.886, 4.206, -7.723], [-7.861, 11.049, -5.907], [-3.933, 5.598, -5.823], [-3.936, 11.02, -5.933], [-11.725, 11.115, -5.877], [0.016, 5.602, -5.852], [-5.892, 12.406, -5.876], [-1.956, 6.972, -5.922], [-5.929, 6.928, -5.891], [-9.774, 12.501, -5.898], [2.001, 6.961, -5.9], [-5.881, 13.861, -3.921], [-1.96, 8.317, -3.921], [-5.881, 8.317, -3.921], [-9.802, 13.861, -3.921], [-1.96, 2.772, -3.921], [-7.841, 9.703, -3.921], [-3.921, 4.158, -3.921], [-3.921, 9.703, -3.921], [-7.841, 15.248, -3.921], [0.0, 4.158, -3.921], [-7.841, 11.089, -1.96], [-3.921, 5.545, -1.96], [-3.921, 11.089, -1.96], [0.0, 0.0, -1.96], [0.0, 5.545, -1.96], [-5.881, 12.475, -1.96], [-1.96, 6.931, -1.96], [-5.881, 6.931, -1.96], [-9.802, 12.475, -1.96], [1.96, 6.931, -1.96], [-5.881, 13.861, 0.0], [-1.96, 8.317, 0.0], [-5.881, 8.317, 0.0], [-9.802, 13.861, 0.0], [-1.96, 2.772, 0.0], [-7.841, 9.703, 0.0], [-3.921, 4.158, 0.0], [-3.921, 9.703, 0.0], [-7.841, 15.248, 0.0], [0.0, 4.158, 0.0], [-7.841, 11.089, 1.96], [-3.921, 5.545, 1.96], [-3.921, 11.089, 1.96], [-11.762, 11.089, 1.96], [0.0, 5.545, 1.96], [-5.881, 12.475, 1.96], [-1.96, 6.931, 1.96], [-5.881, 6.931, 1.96], [-9.802, 12.475, 1.96], [1.96, 6.931, 1.96], [-5.881, 13.861, 3.921], [-1.96, 8.317, 3.921], [-5.881, 8.317, 3.921], [1.96, 2.772, 3.921], [-1.96, 2.772, 3.921], [-7.841, 9.703, 3.921], [-3.921, 4.158, 3.921], [-3.921, 9.703, 3.921], [-7.841, 15.248, 3.921], [0.0, 4.158, 3.921], [-7.847, 11.038, 5.936], [-3.935, 5.578, 5.88], [-3.942, 11.074, 5.884], [-11.756, 11.078, 5.888], [0.022, 5.57, 5.856], [-5.901, 12.458, 5.897], [-1.949, 6.944, 5.886], [-5.909, 6.936, 5.906], [-9.791, 12.458, 5.888], [1.979, 6.944, 5.853], [-1.96, 2.903, 7.712], [-3.95, 9.652, 7.819], [-7.838, 15.203, 7.839], [0.036, 4.195, 7.808], [-1.942, 8.349, 7.839], [-7.858, 9.635, 7.934], [-3.926, 4.246, 7.871], [-9.8, 13.829, 7.865], [-5.904, 13.792, 7.905], [-5.899, 8.237, 7.943], [2.008, 7.076, 9.584], [0.052, 5.701, 9.675], [3.863, 5.595, 9.713], [-3.982, 10.995, 9.789], [-9.793, 12.4, 9.816], [-1.941, 7.041, 9.847], [-5.948, 12.375, 9.852], [-7.884, 10.956, 9.958], [-3.85, 5.567, 9.918], [-5.906, 6.832, 9.94], [0.665, 4.649, 11.694], [-1.895, 8.577, 11.731], [-2.079, 2.421, 11.783], [-4.062, 9.654, 11.787], [-9.753, 13.701, 11.817], [3.303, 4.754, 11.862], [-3.708, 4.21, 11.908], [-7.882, 9.515, 11.94], [-5.755, 13.292, 12.068], [-5.972, 8.05, 12.07], [-4.316, 11.674, 13.176], [-0.349, 3.021, 13.209], [1.898, 6.154, 13.316], [-7.676, 14.068, 13.341], [-9.723, 9.921, 13.668], [-1.77, 7.322, 13.718], [-10.176, 12.41, 13.774], [-0.22, 5.309, 13.981], [-2.603, 4.869, 14.074], [-6.363, 7.011, 14.228], [-5.122, 9.018, 14.583], [-7.606, 9.831, 14.613], [-4.761, 5.406, 14.638], [-7.055, 12.197, 14.731], [-2.276, 2.538, 14.8], [2.923, 4.537, 14.888], [-3.504, 7.381, 15.423], [-4.906, 11.224, 15.458], [-0.18, 1.15, 15.502], [-0.629, 8.773, 15.676], [-8.998, 13.459, 15.864], [0.973, 5.848, 15.955], [-7.815, 7.892, 16.381], [-9.592, 10.843, 16.491], [-2.935, 9.789, 16.663], [0.398, 3.394, 16.777], [-1.448, 6.37, 16.774], [-2.807, 3.879, 17.672], [-7.266, 14.037, 17.715], [-5.986, 10.697, 17.853], [-4.539, 7.154, 17.844], [2.808, 6.146, 17.951], [-5.154, 4.748, 18.646], [-6.758, 8.323, 18.743], [-8.385, 11.784, 18.675], [2.047, 3.706, 18.748], [0.256, 7.19, 18.674], [-4.041, 9.309, 19.33], [-5.638, 12.788, 19.413], [-11.064, 10.414, 19.503], [-0.925, 2.818, 19.344], [-2.438, 5.888, 19.372], [-3.243, 11.66, 20.043], [-8.65, 9.569, 20.13], [-10.339, 12.775, 20.172], [0.028, 5.05, 20.14], [-1.713, 8.247, 20.123], [-4.183, 5.338, 21.174], [-5.715, 8.734, 21.231], [-7.284, 12.111, 21.21], [2.93, 4.273, 21.299], [1.342, 7.64, 21.195], [-3.317, 7.665, 22.056], [-4.858, 11.079, 22.016], [-6.384, 14.394, 22.079], [-0.174, 1.083, 22.103], [-1.705, 4.392, 22.018], [-6.031, 6.591, 22.674], [-7.601, 10.017, 22.715], [-9.163, 13.256, 22.761], [1.021, 5.539, 22.718], [-0.563, 8.804, 22.692], [-2.988, 9.821, 23.471], [-4.477, 13.192, 23.494], [-10.022, 10.951, 23.555], [0.188, 3.206, 23.53], [-1.409, 6.49, 23.502], [-4.394, 7.253, 24.582], [-5.922, 10.618, 24.588], [-7.469, 13.903, 24.597], [2.696, 6.137, 24.623], [-2.795, 3.906, 24.54], [-5.214, 4.906, 25.326], [-6.788, 8.298, 25.411], [-8.34, 11.59, 25.426], [1.878, 3.796, 25.407], [0.267, 7.152, 25.371], [-4.062, 9.384, 26.044], [-5.597, 12.73, 26.054], [-11.062, 10.449, 26.094], [-0.907, 2.724, 26.059], [-2.459, 6.011, 26.001], [-3.15, 11.708, 26.84], [-8.638, 9.478, 26.941], [-10.249, 12.788, 26.897], [-0.031, 5.034, 26.853], [-1.664, 8.352, 26.813], [-4.132, 5.393, 27.876], [-5.644, 8.768, 28.067], [-7.243, 12.051, 27.984], [2.971, 4.262, 27.985], [1.326, 7.633, 27.939], [-3.264, 7.672, 28.688], [-4.834, 11.185, 28.65], [-6.374, 14.336, 28.804], [-0.164, 1.056, 28.739], [-1.776, 4.431, 28.658], [-5.958, 6.528, 29.403], [-7.598, 9.954, 29.477], [-9.178, 13.242, 29.434], [1.0, 5.487, 29.351], [-0.693, 8.848, 29.309]]}, "structure_relaxed_in_r2scan": {"lattice_angstrom": [[3.921, 5.545, 0.0], [-11.762, 11.089, 0.0], [-1.097, 5.302, 46.06]], "species": ["Sb", "Sb", "Sb", "Sb", "Sb", "Sb", "Sb", "Sb", "Sb", "Sb", "Rh", "Rh", "Rh", "Rh", "Rh", "Rh", "Rh", "Rh", "Si", "Si", "Ge", "Si", "Rh", "Ge", "Si", "Ge", "Ge", "Rh", "Si", "Rh", "Ge", "Ge", "Ge", "Si", "Ge", "Si", "Ge", "Si", "Si", "Ge", "Si", "Si", "Si", "Si", "Ge", "Ge", "Si", "Ge", "Ge", "Si", "Ge", "Si", "Si", "Si", "Si", "Si", "Ge", "Ge", "Ge", "Ge", "Ge", "Si", "Si", "Si", "Si", "Si", "Ge", "Ge", "Ge", "Ge", "Ge", "Si", "Si", "Si", "Si", "Si", "Ge", "Ge", "Ge", "Ge", "Ge", "Si", "Si", "Si", "Si", "Si", "Ge", "Ge", "Ge", "Ge", "Ge", "Si", "Si", "Si", "Si", "Si", "Ge", "Ge", "Ge", "Ge", "Ge", "Si", "Si", "Si", "Si", "Si", "Ge", "Ge", "Ge", "Ge", "Ge", "Si", "Si", "Si", "Si", "Si", "Ge", "Ge", "Ge", "Ge", "Ge", "Si", "Ge", "Ge", "Ge", "Si", "Ge", "Ge", "Si", "Si", "Si", "Ge", "Si", "Si", "Si", "Ge", "Ge", "Ge", "Si", "Si", "Ge", "Ge", "Si", "Si", "Ge", "Si", "Ge", "Ge", "Ge", "Si", "Si", "Si", "Rh", "Rh", "Rh", "Si", "Ge", "Ge", "Si", "Rh", "Rh", "Ge", "Rh", "Si", "Ge", "Ge", "Si", "Rh", "Rh", "Rh", "Rh", "Rh", "Rh", "Sb", "Sb", "Sb", "Sb", "Sb", "Sb", "Sb", "Sb", "Sb", "Sb", "Rh", "Rh", "Rh", "Rh", "Rh", "Rh", "Rh", "Rh", "Rh", "Rh", "Sb", "Sb", "Sb", "Sb", "Sb", "Sb", "Sb", "Sb", "Sb", "Sb", "Rh", "Rh", "Rh", "Rh", "Rh", "Rh", "Rh", "Rh", "Rh", "Rh", "Sb", "Sb", "Sb", "Sb", "Sb", "Sb", "Sb", "Sb", "Sb", "Sb", "Rh", "Rh", "Rh", "Rh", "Rh", "Rh", "Rh", "Rh", "Rh", "Rh", "Sb", "Sb", "Sb", "Sb", "Sb", "Sb", "Sb", "Sb", "Sb", "Sb", "Rh", "Rh", "Rh", "Rh", "Rh", "Rh", "Rh", "Rh", "Rh", "Rh"], "cartesian_positions_angstrom": [[-6.658, 14.507, -15.896], [-2.103, 4.504, -15.826], [-0.332, 1.163, -15.836], [-5.059, 11.233, -15.759], [-3.301, 7.822, -15.733], [-6.403, 8.601, -14.767], [1.824, 3.986, -14.718], [-8.268, 11.969, -14.652], [0.309, 7.325, -14.472], [-1.675, 10.555, -14.137], [-8.89, 9.458, -13.789], [-0.492, 4.88, -13.64], [-3.779, 12.214, -13.524], [2.596, 6.105, -13.538], [-7.758, 14.276, -13.518], [-6.305, 10.858, -13.38], [-3.199, 4.209, -13.364], [-4.35, 7.592, -13.322], [-2.296, 6.37, -12.887], [-1.328, 2.815, -12.772], [-10.774, 10.965, -12.808], [-5.749, 13.095, -12.499], [-1.758, 8.486, -12.231], [-3.944, 9.894, -12.252], [-6.207, 7.647, -11.849], [-7.584, 9.628, -11.693], [0.729, 4.121, -11.5], [-7.817, 12.366, -11.307], [-8.567, 14.718, -11.385], [0.024, 1.612, -11.281], [-3.626, 3.542, -11.058], [-1.872, 7.019, -10.062], [-5.749, 12.64, -10.034], [-11.197, 10.69, -9.999], [1.851, 7.397, -9.974], [-4.029, 10.888, -9.944], [-9.785, 12.909, -9.876], [-8.73, 10.608, -9.859], [0.138, 5.671, -9.771], [-5.921, 6.648, -9.722], [-3.818, 5.511, -9.69], [-1.917, 8.299, -7.939], [-5.93, 8.222, -7.891], [-5.9, 13.755, -7.842], [-3.955, 9.594, -7.92], [0.046, 4.285, -7.799], [-1.897, 2.866, -7.808], [-7.763, 15.287, -7.824], [-7.891, 9.63, -7.834], [-9.766, 13.985, -7.764], [-3.889, 4.192, -7.711], [-7.852, 11.055, -5.892], [-3.931, 5.591, -5.818], [-3.932, 11.016, -5.932], [-11.728, 11.116, -5.869], [0.02, 5.601, -5.836], [-5.884, 12.407, -5.871], [-1.955, 6.963, -5.913], [-5.926, 6.918, -5.877], [-9.771, 12.49, -5.879], [2.002, 6.96, -5.891], [-5.881, 13.861, -3.921], [-1.96, 8.317, -3.921], [-5.881, 8.317, -3.921], [-9.802, 13.861, -3.921], [-1.96, 2.772, -3.921], [-7.841, 9.703, -3.921], [-3.921, 4.158, -3.921], [-3.921, 9.703, -3.921], [-7.841, 15.248, -3.921], [0.0, 4.158, -3.921], [-7.841, 11.089, -1.96], [-3.921, 5.545, -1.96], [-3.921, 11.089, -1.96], [0.0, 0.0, -1.96], [0.0, 5.545, -1.96], [-5.881, 12.475, -1.96], [-1.96, 6.931, -1.96], [-5.881, 6.931, -1.96], [-9.802, 12.475, -1.96], [1.96, 6.931, -1.96], [-5.881, 13.861, 0.0], [-1.96, 8.317, 0.0], [-5.881, 8.317, 0.0], [-9.802, 13.861, 0.0], [-1.96, 2.772, 0.0], [-7.841, 9.703, 0.0], [-3.921, 4.158, 0.0], [-3.921, 9.703, 0.0], [-7.841, 15.248, 0.0], [0.0, 4.158, 0.0], [-7.841, 11.089, 1.96], [-3.921, 5.545, 1.96], [-3.921, 11.089, 1.96], [-11.762, 11.089, 1.96], [0.0, 5.545, 1.96], [-5.881, 12.475, 1.96], [-1.96, 6.931, 1.96], [-5.881, 6.931, 1.96], [-9.802, 12.475, 1.96], [1.96, 6.931, 1.96], [-5.881, 13.861, 3.921], [-1.96, 8.317, 3.921], [-5.881, 8.317, 3.921], [1.96, 2.772, 3.921], [-1.96, 2.772, 3.921], [-7.841, 9.703, 3.921], [-3.921, 4.158, 3.921], [-3.921, 9.703, 3.921], [-7.841, 15.248, 3.921], [0.0, 4.158, 3.921], [-7.85, 11.044, 5.925], [-3.923, 5.577, 5.875], [-3.937, 11.077, 5.875], [-11.758, 11.072, 5.899], [0.025, 5.569, 5.856], [-5.901, 12.459, 5.894], [-1.941, 6.945, 5.878], [-5.899, 6.935, 5.898], [-9.796, 12.462, 5.894], [1.984, 6.945, 5.858], [-1.951, 2.892, 7.723], [-3.938, 9.654, 7.8], [-7.841, 15.201, 7.858], [0.038, 4.196, 7.805], [-1.927, 8.358, 7.817], [-7.858, 9.638, 7.91], [-3.909, 4.247, 7.862], [-9.804, 13.831, 7.869], [-5.9, 13.795, 7.892], [-5.894, 8.25, 7.918], [2.021, 7.081, 9.621], [0.053, 5.711, 9.665], [3.866, 5.586, 9.742], [-3.96, 10.99, 9.759], [-9.796, 12.406, 9.824], [-1.929, 7.059, 9.817], [-5.935, 12.366, 9.832], [-7.884, 10.958, 9.921], [-3.835, 5.59, 9.884], [-5.893, 6.844, 9.91], [0.641, 4.659, 11.713], [-1.856, 8.585, 11.696], [-2.133, 2.463, 11.818], [-4.047, 9.642, 11.767], [-9.782, 13.689, 11.828], [3.252, 4.751, 11.912], [-3.707, 4.288, 11.91], [-7.871, 9.504, 11.916], [-5.744, 13.249, 12.057], [-5.975, 8.044, 12.025], [-4.278, 11.638, 13.177], [-0.313, 2.969, 13.198], [1.815, 6.183, 13.355], [-7.685, 14.017, 13.338], [-9.713, 9.886, 13.587], [-1.752, 7.388, 13.724], [-10.157, 12.362, 13.794], [-0.184, 5.203, 14.056], [-2.537, 4.941, 14.113], [-6.333, 7.025, 14.201], [-5.056, 9.054, 14.542], [-7.616, 9.824, 14.565], [-4.736, 5.444, 14.576], [-7.004, 12.163, 14.675], [-2.277, 2.561, 14.828], [2.983, 4.517, 14.789], [-3.458, 7.437, 15.424], [-4.886, 11.243, 15.475], [-0.187, 1.131, 15.467], [-0.62, 8.837, 15.666], [-9.053, 13.485, 15.888], [1.084, 5.684, 16.018], [-7.757, 7.907, 16.35], [-9.576, 10.843, 16.471], [-2.926, 9.828, 16.67], [0.309, 3.317, 16.811], [-1.4, 6.321, 16.697], [-2.844, 3.892, 17.732], [-7.274, 14.036, 17.72], [-5.976, 10.702, 17.831], [-4.507, 7.195, 17.817], [2.863, 6.157, 17.951], [-5.224, 4.85, 18.683], [-6.738, 8.338, 18.713], [-8.36, 11.733, 18.659], [1.988, 3.78, 18.7], [0.294, 7.114, 18.621], [-4.041, 9.314, 19.359], [-5.63, 12.75, 19.439], [-11.084, 10.425, 19.499], [-0.939, 2.752, 19.413], [-2.477, 5.918, 19.388], [-3.261, 11.69, 20.038], [-8.654, 9.549, 20.104], [-10.301, 12.794, 20.141], [-0.018, 5.029, 20.13], [-1.68, 8.268, 20.071], [-4.21, 5.353, 21.182], [-5.722, 8.735, 21.22], [-7.305, 12.106, 21.222], [2.912, 4.276, 21.274], [1.312, 7.625, 21.209], [-3.3, 7.673, 22.016], [-4.851, 11.076, 21.999], [-6.392, 14.413, 22.036], [-0.171, 1.076, 22.066], [-1.735, 4.401, 21.993], [-6.046, 6.62, 22.698], [-7.599, 10.002, 22.723], [-9.176, 13.288, 22.766], [1.002, 5.526, 22.71], [-0.564, 8.812, 22.702], [-2.991, 9.819, 23.448], [-4.517, 13.186, 23.481], [-10.02, 10.957, 23.526], [0.151, 3.192, 23.502], [-1.428, 6.491, 23.486], [-4.389, 7.262, 24.577], [-5.916, 10.61, 24.584], [-7.471, 13.905, 24.589], [2.702, 6.142, 24.584], [-2.801, 3.91, 24.548], [-5.216, 4.902, 25.281], [-6.803, 8.283, 25.36], [-8.325, 11.568, 25.388], [1.854, 3.803, 25.335], [0.27, 7.126, 25.329], [-4.077, 9.376, 26.051], [-5.599, 12.716, 26.065], [-11.071, 10.474, 26.053], [-0.92, 2.699, 26.058], [-2.466, 6.025, 26.009], [-3.137, 11.705, 26.816], [-8.64, 9.48, 26.915], [-10.224, 12.802, 26.846], [-0.031, 5.024, 26.812], [-1.648, 8.365, 26.787], [-4.121, 5.391, 27.889], [-5.672, 8.774, 28.065], [-7.246, 12.065, 27.999], [2.954, 4.288, 27.931], [1.311, 7.624, 27.948], [-3.273, 7.712, 28.645], [-4.839, 11.176, 28.61], [-6.425, 14.4, 28.75], [-0.15, 1.086, 28.655], [-1.74, 4.419, 28.593], [-5.985, 6.517, 29.339], [-7.67, 9.955, 29.456], [-9.215, 13.285, 29.399], [1.019, 5.461, 29.342], [-0.715, 8.83, 29.304]]}}], "notes_on_the_results": {"notes": ["in its cell the two crystals have mixed, so the interface isn't abrupt: the barrier there is that of the mixed layer found, and not of the contact's own crystal and face, and the interface energy includes the heat of that reaction, as far as this thin cell and short search let it go", "the search could add or remove atoms at the chemical potentials given, as if from a reservoir, and the interface energy includes what that gained; had the two crystals been their only source, with pure elements left over, the same cells would give 0.71 J/m², or less if those elements reacted in turn"]}, "run_times": ["structure search with the learned potential PET-MAD (253 atoms): 1,268 s on 16 vCPUs (AMD EPYC).", "r²SCAN relaxation in our DFT code (253 atoms): 381 s on 60 vCPUs (AMD EPYC).", "r²SCAN single point in our DFT code (253 atoms): 1,079 s on 60 vCPUs (Intel Xeon)."]}